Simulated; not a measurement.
{"formula": "TlNiMo2O8", "space_group": "P-3m1", "property": "band gap", "method": {"name": "HSE06, without phonons or spin–orbit coupling, but for the values that name the coupling", "program": "dft", "known_error": "In our tests on 44 magnetic insulators of 3d metals, HSE06 missed the measured gap, mostly an edge of absorption, by 0.7 eV on average, and was usually too wide."}, "notes": ["Whether the gap is direct is judged in the zone of the magnetic cell, which is twice as large as the crystal's primitive cell and folds its bands.", "HSE06 can hold up moments and open a false gap in a compound that is really a metal, as many with one d electron or a mixed valence are.", "That is with the moments along c, and is only an estimate, since a magnet's band edges may be other states in the two methods.", "The remaining notes are on the crystal's structure and ground state.", "r²SCAN+U can choose the wrong magnetic order, or give one to a crystal that really has none."], "caution": "The crystal's structure or ground state is in some doubt; see the notes after the results.", "structure": {"cell": {"a": 5.747, "c": 6.454}, "sites": [["Tl", "1a", 0, 0, 0], ["Ni", "1b", 0, 0, 0.5], ["Mo", "2d", "1/3", "2/3", 0.2256], ["O", "2d", "1/3", "2/3", 0.9592], ["O", "6i", 0.1617, 0.8383, 0.3074]], "relaxed_in": "r²SCAN+U (U = 2.4 eV on Ni and 2.7 eV on Mo)", "starting_structure": "a calculated one from the Open Quantum Materials Database"}, "values": {"band_gap_eV": 0.85, "gap_type": "indirect", "least_direct_gap_eV": 1.16, "band_gap_with_spin_orbit_eV": 0.85, "sizes_of_the_largest_moments_within_atomic_spheres_μB": {"Ni": 1.74, "Tl": 0.24, "O": 0.1}}, "ground_state": {"method": "r²SCAN+U", "program": "dft", "energy_above_hull_meV_per_atom": 94, "band_gap_eV": 0.18, "band_gap_with_spin_orbit_eV": 0.18, "magnetic_order": "antiferromagnetic"}, "notes_on_the_results": {"notes": ["Spin–orbit coupling doesn't change the gap in r²SCAN+U on this structure, and so is taken not to change HSE06's.", "The coupling changes the ground state's gap by at most a third, and on average narrows its direct gaps by under a third of the least one, so the bands are taken not to be inverted by it.", "The remaining notes are on the crystal's structure and ground state.", "In its magnetic order, a distortion strains the crystal by up to 0.3% and shifts atoms by up to 0.05 Å, which is averaged out in the structure that is given."]}, "run_times": {"this_property": ["HSE06 single point with band energies, 3 runs (24 atoms, 24 k-points, bands at 5 k-points, spin-polarised): 45 to 76 s each on 16 vCPUs, summing to 3.1 min.", "PBEsol+U single point, 2 runs (24 atoms, 8 k-points, spin-polarised): 8 to 9 s each on 4 vCPUs (Intel Xeon).", "PBEsol+U search for the lowest filling of the orbitals (24 atoms, 8 k-points, spin-polarised, light settings): 65 s on 4 vCPUs (Intel Xeon).", "Together these used 55 vCPU-minutes."]}}